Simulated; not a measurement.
{"formula": "CuF2", "space_group": "P2_1/c", "property": "band gap", "method": {"name": "HSE06, without phonons or spin–orbit coupling", "program": "dft", "known_error": "In our tests on 44 magnetic insulators of 3d metals, HSE06 missed the measured gap, mostly an edge of absorption, by 0.7 eV on average, and was usually too wide."}, "notes": ["Whether the gap is direct is judged in the zone of the magnetic cell, which is twice as large as the crystal's primitive cell and folds its bands.", "Excitations within a partly filled d shell can absorb light far below this gap.", "The remaining notes are on the crystal's structure and ground state.", "r²SCAN can choose the wrong magnetic order, or give one to a crystal that really has none."], "caution": "The crystal's structure or ground state is in some doubt; see the notes after the results.", "structure": {"cell": {"a": 3.331, "b": 4.528, "c": 5.304, "beta": 120.6}, "sites": [["Cu", "2a", 0, 0, 0], ["F", "4e", 0.2486, 0.2, 0.791]], "relaxed_in": "r²SCAN", "starting_structure": "a calculated one from the Open Quantum Materials Database"}, "values": {"band_gap_eV": 4.7, "gap_type": "indirect", "least_direct_gap_eV": 4.88, "sizes_of_the_largest_moments_within_atomic_spheres_μB": {"Cu": 0.82}}, "measured": ["Measured: ordered moment 0.75 μB (for Cu, at 1.9 K, by neutron diffraction, on a powder).", "Measured: ordered moment 0.75 μB (monoclinic distorted rutile, for Cu, neutron powder diffraction)."], "ground_state": {"method": "r²SCAN", "program": "dft", "energy_above_hull_meV_per_atom": 0, "band_gap_eV": 1.37, "magnetic_order": "antiferromagnetic"}, "notes_on_the_results": {"notes": ["The remaining notes are on the crystal's structure and ground state.", "The crystal's relaxation began in space group P4_2/mnm with 6 atoms in the primitive cell, and didn't keep that symmetry.", "Only estimates put some other structures of this formula higher, so one may still be lower. They rest partly on a stored DFT result in the DFT code's r²SCAN, and partly on a structure that a learned potential relaxed, and DFT didn't."]}, "run_times": {"this_property": ["HSE06 single point with band energies (12 atoms, 75 k-points, bands at 10 k-points, spin-polarised): 44 s on 16 vCPUs (AMD EPYC)."]}}